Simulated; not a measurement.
{"formula": "C8H16Mn3N6O16", "space_group": "P-1", "property": "orbital make-up of the electronic states", "method": {"name": "r²SCAN+U+rVV10 (U = 1.7 eV on Mn), with Löwdin's projections of the states", "program": "our DFT code", "known_error": "In our tests on eleven compounds of Cr to Ni, VASP's U, which acts on other orbitals than our DFT code's, gave the d states 1 to 9 points more of the valence edge, in one made the lowest empty state another band's, and moved the d states' centre up by up to 0.4 eV and the anion's p down by up to 0.6 in the five where those were compared, while another choice of orbitals often changes a share by 10 to 60% of itself."}, "notes": ["Our DFT code projects the states on free atoms' orbitals, made orthogonal by Löwdin's method, and our own script averages over energy, so counts and shares are approximate.", "A shell's centre is the mean energy of the middle 80% of its filled states, over all its element's atoms, and its marks are the means around their 10% and 90% points. Its count includes its share of the bonds, so a formally empty shell has one too.", "What a shell has below the lowest energy that is counted, as in the 2s bands of N, O and F, is left out, so its count can be short.", "Energies are from the valence-band top, and states are counted down to −12 eV. A shell may have gaps between its marks, so its centre is a mean and needn't be a level. Weight in a distant band can pull a mark far out, and the centre too.", "The U lowers the filled states of the shell that it acts on and raises the empty ones, so these figures depend on its size.", "The shares of the highest filled and the lowest empty state are means over any states that are degenerate with them. Those within 0.3 eV can differ, since a flatter band nearby can outweigh that state.", "The rest of the states lies in shells that aren't named, such as most elements' outer s, or in no orbital, as between the atoms. Most metals' empty p shells aren't projected on, so their neighbours' counts and shares take in part of that weight.", "The remaining notes are on the crystal's structure and ground state.", "In our tests on oxides of divalent Mn or Ni, the gap in r²SCAN with a U was mostly too narrow, by up to 1.8 eV.", "r²SCAN+U+rVV10 can choose the wrong magnetic order, or give one to a crystal that really has none."], "caution": "The crystal's structure or ground state is in some doubt; see the notes after the results.", "values": {"filled_shells": {"Mn 3d": {"electrons_per_atom": 5.2, "centre_eV": -2.47, "lower_mark_eV": -5.2, "upper_mark_eV": -0.6}, "C 2p": {"electrons_per_atom": 1.8, "centre_eV": -6.38, "lower_mark_eV": -9.9, "upper_mark_eV": -2.2}, "O 2p": {"electrons_per_atom": 4.9, "centre_eV": -5.05, "lower_mark_eV": -9.1, "upper_mark_eV": -2.4}, "N 2p": {"electrons_per_atom": 3.4, "centre_eV": -5.01, "lower_mark_eV": -9.6, "upper_mark_eV": -2.3}, "H 1s": {"electrons_per_atom": 0.4, "centre_eV": -8.68, "lower_mark_eV": -10.0, "upper_mark_eV": -5.7}}, "shares_within_0.3_eV_of_the_valence_band_top_percent": {"Mn 3d": 57, "N 2p": 17, "O 2p": 14, "C 2p": 2, "the rest": 11}, "shares_within_0.3_eV_of_the_conduction_band_bottom_percent": {"C 2p": 38, "N 2p": 30, "O 2p": 24, "Mn 3d": 2, "H 1s": 1, "the rest": 5}, "shares_of_the_highest_filled_state_percent": {"Mn 3d": 55, "N 2p": 17, "O 2p": 16, "C 2p": 1, "the rest": 9}, "shares_of_the_lowest_empty_state_percent": {"C 2p": 40, "O 2p": 26, "N 2p": 24, "H 1s": 3, "Mn 3d": 1, "the rest": 6}, "other_spins_edge_below_the_valence_band_top_eV": 0.6, "other_spins_edge_above_the_conduction_band_bottom_eV": 0.02, "top_and_bottom_have_opposite_spins": false}, "structure": {"cell": {"a": 7.115, "b": 7.213, "c": 9.628, "alpha": 80.69, "beta": 88.3, "gamma": 76.74}, "sites": [["Mn", "1a", 0, 0, 0], ["Mn", "2i", 0.2793, 0.64, 0.4083], ["C", "2i", 0.3151, 0.481, 0.7331], ["C", "2i", 0.3644, 0.9017, 0.8253], ["C", "2i", 0.4192, 0.8053, 0.9713], ["C", "2i", 0.4483, 0.3571, 0.8439], ["O", "2i", 0.0275, 0.2639, 0.5932], ["O", "2i", 0.0475, 0.2717, 0.0315], ["O", "2i", 0.1507, 0.5673, 0.7626], ["O", "2i", 0.1957, 0.0068, 0.8103], ["O", "2i", 0.2076, 0.3805, 0.3476], ["O", "2i", 0.3209, 0.9065, 0.4656], ["O", "2i", 0.3878, 0.4887, 0.6099], ["O", "2i", 0.4835, 0.8734, 0.727], ["N", "2i", 0.2882, 0.8323, 0.0735], ["N", "2i", 0.3724, 0.7281, 0.1916], ["N", "2i", 0.4129, 0.3129, 0.9813], ["H", "2i", 0.0339, 0.6496, 0.9062], ["H", "2i", 0.0978, 0.1581, 0.6636], ["H", "2i", 0.1065, 0.2709, 0.5087], ["H", "2i", 0.0808, 0.4058, 0.3014], ["H", "2i", 0.176, 0.3027, 0.0247], ["H", "2i", 0.3034, 0.2962, 0.2963], ["H", "2i", 0.3737, 0.8983, 0.56], ["H", "2i", 0.3986, 0.9716, 0.3979]], "relaxed_in": "r²SCAN+U+rVV10 (U = 1.7 eV on Mn)", "starting_structure": "a measured one from the Crystallography Open Database"}, "ground_state": {"method": "r²SCAN+U+rVV10", "program": "our DFT code", "energy_above_hull_meV_per_atom": 115, "magnetic_order": "ferrimagnetic", "kind_of_order_is_decided_in_this_method": false}, "notes_on_the_results": {"notes": ["The remaining notes are on the crystal's structure and ground state.", "The magnetic order is undecided, since the lowest states are too close to rank with confidence.", "The gap depends on the order: in r²SCAN+U+rVV10 and on the same k-points, another state, with opposed spins and no net moment, has a gap that is 0.09 eV wider."]}, "run_times": {"this_property": ["Our DFT code, r²SCAN+U+rVV10 single point with density of states (49 atoms, 48 k-points, 384-point k-mesh for the density of states, spin-polarised): 9.5 min on 16 vCPUs (AMD EPYC)."]}}